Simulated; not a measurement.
{"formula": "Mg2GeO4", "space_group": "Pnma", "property": "electronic permittivity and Born charges", "method": {"name": "HSE06 perturbation theory, with the ions held, on the structure from r²SCAN", "program": "dft", "known_error": "In our tests of HSE06 on 19 crystals without moments, the electronic permittivity was typically 2% from the measured one, and at worst 35% too low."}, "notes": ["The indices and the reflectance, at normal incidence, hold well below the gap and above the vibrations, and the polarisability is by Clausius and Mossotti's relation. A single permittivity is a mean over directions, and the single index and the reflectance follow from the mean electronic permittivity. The principal indices are listed lowest first, and the birefringence is their spread.", "Tensors have x along a and y in the plane of a and b, and a Born tensor is that of the atom at its site's listed position, with a row for each direction of the field. An element's sites are numbered in the structure's order.", "The structure's stability wasn't tested in HSE06.", "The remaining notes are on the crystal's structure and ground state.", "A real form can lie above another if it is made at high pressure or temperature. DFT can also misrank two forms, as r²SCAN puts rutile above anatase, and hcp Co above bcc.", "The gap in r²SCAN is typically 20 to 30% too narrow, by our tests."], "structure": {"cell": {"a": 10.293, "b": 6.023, "c": 4.913}, "sites": [["Mg", "4a", 0, 0, 0], ["Mg", "4c", 0.2243, 0.25, 0.4928], ["Ge", "4c", 0.4053, 0.25, 0.9356], ["O", "4c", 0.06, 0.25, 0.7292], ["O", "4c", 0.4082, 0.25, 0.2883], ["O", "8d", 0.1647, 0.521, 0.2661]], "relaxed_in": "r²SCAN", "starting_structure": "a calculated one from the Materials Project"}, "values": {"electronic_permittivity": 2.93, "refractive_index": 1.71, "principal_refractive_indices": [1.68, 1.7, 1.751], "birefringence": 0.07, "reflectance_below_the_gap": 0.069, "electronic_polarisability_Å3_per_formula_unit": 7.11, "electronic_permittivity_tensor": [[2.82, 0, 0], [0, 2.89, 0], [0, 0, 3.06]], "born_charges_e": [{"site": "Mg1", "mean": 2.02, "tensor": [[1.72, -0.32, 0.11], [-0.27, 2.02, -0.2], [-0.05, 0.1, 2.31]]}, {"site": "Mg2", "mean": 2.15, "tensor": [[2.37, 0, 0.1], [0, 2.1, 0], [-0.06, 0, 1.99]]}, {"site": "Ge", "mean": 2.97, "tensor": [[2.74, 0, -0.01], [0, 3.02, 0], [-0.02, 0, 3.16]]}, {"site": "O1", "mean": -1.78, "tensor": [[-2.03, 0, -0.12], [0, -1.6, 0], [0, 0, -1.71]]}, {"site": "O2", "mean": -1.81, "tensor": [[-1.47, 0, 0], [0, -1.55, 0], [-0.01, 0, -2.41]]}, {"site": "O3", "mean": -1.78, "tensor": [[-1.66, 0.19, 0.1], [0.23, -1.99, -0.08], [0.06, 0.03, -1.67]]}]}, "measured": ["Measured: refractive index 1.698 (powder, at 589 nm, least principal value, grain immersion in white light).", "Measured: refractive index 1.717 (powder, at 589 nm, middle principal value, grain immersion in white light).", "Measured: refractive index 1.765 (powder, at 589 nm, greatest principal value, grain immersion in white light)."], "ground_state": {"method": "r²SCAN", "program": "dft", "energy_above_hull_meV_per_atom": 18, "magnetic_order": "none"}, "notes_on_the_results": {"notes": ["The field's k-mesh was a little too coarse. So the response is corrected by two thirds of the change that r²SCAN shows from that mesh to a converged one, since HSE06's electronic permittivity changed by about that share in our tests. Uncorrected, its mean is 2.91.", "The remaining notes are on the crystal's structure and ground state.", "The crystal lies 18 meV per atom above another structure of this formula, a measured one (COD 9010486) in space group Fd-3m."]}, "run_times": {"this_property": ["HSE06 single point (28 atoms, 8 k-points): 22 s on 16 vCPUs (AMD EPYC).", "HSE06 DFPT permittivity and Born charges with their ground state (28 atoms, 8 k-points): 11 min on 16 vCPUs (AMD EPYC).", "r²SCAN DFPT permittivity and Born charges with their ground state, 2 runs (28 atoms): 28 s (8 k-points) and 3.0 min (36 k-points, 144-point k-mesh for the field's response in a reduced basis) on 16 vCPUs.", "Together these used 3.8 vCPU-hours."]}}